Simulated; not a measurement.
{"formula": "Ca13Pt2", "space_group": "P-1", "property": "relaxed structure and formation energy", "method": {"name": "r²SCAN", "program": "our DFT code", "known_error": "On alloys and other crystals with few anions or none in our tests, it missed measured formation enthalpies by 0.05 eV per atom and volumes by 1.5% on average. Its competing phases and elements may have used any of our builds. Put on one zero, their energies agreed within 0.13 meV per atom in nine of ten, but about one magnetic run in fifty ended in another state."}, "notes": ["A learned potential took the relaxation's first steps, and DFT finished it. No distortion of lower symmetry was looked for, except any that an order of spins or orbitals brings, so the crystal may be unstable against one.", "The values with spin–orbit coupling rest on a further run, with no atom moved. All the others leave it out. In our tests on six compounds, our DFT code and VASP differed by 0.01 eV per atom on average in the coupling's effect on the formation energy.", "The hull is built from a list of measured and predicted phases of these elements, in the same method. Most of those were relaxed by a learned potential and then loosely by DFT, which in a few left the potential's cell as it was.", "In our tests the cohesive energies of 22 transition metals missed by 0.4 eV per atom on average, and a compound carries its elements' errors in proportion.", "The states at the Fermi level are averaged over about 0.1 eV.", "A label such as Ca1 counts that element's sites, in the structure's order.", "The formation energy is relative to fcc Ca and fcc Pt.", "Our list of phases has no other structure of this formula, so none was compared."], "values": {"formation_energy_eV_per_atom": -0.337, "energy_above_hull_meV_per_atom": 9, "cohesive_energy_eV_per_atom": 2.9, "band_gap_eV": 0.0, "states_at_fermi_level_per_eV_per_atom": 0.87, "unenhanced_sommerfeld_coefficient_mJ_per_K2_per_mol_of_atoms": 2.04, "density_g_per_cm3": 2.6, "volume_Å3_per_atom": 38.76, "magnetic_order": "none", "formation_energy_with_spin_orbit_eV_per_atom": -0.322, "band_gap_with_spin_orbit_eV": 0.0, "states_at_fermi_level_with_spin_orbit_per_eV_per_atom": 0.87, "dimensions_of_bonding": 3, "is_polar": false, "nearest_neighbours_Å": {"Ca–Pt": 2.8, "Ca–Ca": 3.95}, "neighbours": {"Ca1": "2 Pt at 2.83 Å (180° apart) and 12 Ca at 3.97 to 4.00 Å", "Ca2, Ca3, Ca5, Ca6 and Ca7": "1 Pt at 2.80 Å and 12 Ca at 3.95 to 4.01 Å", "Ca4": "12 Ca (2 at 3.97, 4 at 3.98 and 6 at 3.99 Å) [cuboctahedron]", "Pt": "6 Ca (5 at 2.80 and 1 at 2.83 Å) [octahedron]"}, "lowest_mixture_of_other_formulas": [{"formula": "Ca5Pt", "space_group": "Pnma", "share_of_atoms": 0.8, "formation_energy_eV_per_atom": -0.432, "structure_is_by_analogy": true}, {"formula": "Ca", "share_of_atoms": 0.2}], "energy_above_that_mixture_meV_per_atom": 9}, "structure": {"cell": {"a": 6.907, "b": 8.892, "c": 10.537, "alpha": 65.18, "beta": 83.83, "gamma": 82.66}, "sites": [["Ca", "1a", 0, 0, 0], ["Ca", "2i", 0.079, 0.8462, 0.693], ["Ca", "2i", 0.1516, 0.6931, 0.3838], ["Ca", "2i", 0.2318, 0.5374, 0.0768], ["Ca", "2i", 0.3065, 0.3838, 0.7697], ["Ca", "2i", 0.3823, 0.2311, 0.4622], ["Ca", "2i", 0.4633, 0.0762, 0.155], ["Pt", "2i", 0.1931, 0.1158, 0.7297]], "relaxed_in": "r²SCAN", "before_relaxation": {"source": "a guess, made by putting other elements into a known structure and scaling its cell", "space_group": "P-1", "cell": {"a": 6.759, "b": 8.73, "c": 10.351, "alpha": 65.4, "beta": 83.95, "gamma": 82.65}, "sites": [["Ca", "1a", 0, 0, 0], ["Ca", "2i", 0.0795, 0.8472, 0.6925], ["Ca", "2i", 0.1503, 0.694, 0.3836], ["Ca", "2i", 0.231, 0.5391, 0.0765], ["Ca", "2i", 0.3063, 0.3824, 0.7695], ["Ca", "2i", 0.381, 0.2294, 0.4642], ["Ca", "2i", 0.4632, 0.0752, 0.155], ["Pt", "2i", 0.1926, 0.1149, 0.7307]]}}, "notes_on_the_results": {"notes": ["No moments survive from a start with parallel spins. The first, coarse run had moments, which died in the relaxation."]}, "run_times": {"relaxation_and_ground_state": ["The learned potential PET-MAD, first guess at the structure, which DFT may not use (15 atoms): 12 s on 4 vCPUs (AMD EPYC).", "Our DFT code, r²SCAN single point, 3 runs (15 atoms): from 12 s (60 k-points, light settings) to 26 s (24 k-points, spin-polarised) on 16 vCPUs (AMD EPYC), summing to 61 s.", "Our DFT code, r²SCAN relaxation, 3 runs (15 atoms): from 39 s (175 k-points, 3 steps) to 2.3 min (72 k-points, spin-polarised, 5 steps) on 16 vCPUs (AMD EPYC), summing to 5.0 min.", "Our DFT code, r²SCAN single point with band energies (15 atoms, 96 k-points, bands at 245 k-points): 41 s on 16 vCPUs (AMD EPYC).", "Our DFT code, r²SCAN single point with density of states (15 atoms, 45 k-points, 360-point k-mesh for the density of states): 21 s on 16 vCPUs (AMD EPYC).", "Our DFT code, r²SCAN+SOC single point with density of states (15 atoms, 45 k-points, 360-point k-mesh for the density of states): 1.8 min on 16 vCPUs (AMD EPYC).", "Together these used 2.4 vCPU-hours."]}}